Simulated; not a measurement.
{"formula": "CoI2", "space_group": "P-3m1", "property": "electronic permittivity and Born charges", "method": {"name": "HSE06 perturbation theory, with the ions held, on the structure from r²SCAN+U+rVV10 (U = 2.3 eV on Co), in its magnetic order", "program": "dft", "known_error": "In our tests of HSE06 on 15 magnetic insulators, beside four in which it gave no value or didn't finish, the electronic permittivity was typically 6% from the measured one, and no crystal's mean error was much over 10%, except in two compounds of Eu, whose values were 20 and 51% too high, but no tested crystal was made of layers or chains."}, "notes": ["The indices and the reflectance, at normal incidence, hold well below the gap and above the vibrations, and the polarisability is by Clausius and Mossotti's relation. A single permittivity is a mean over directions, and the single index and the reflectance follow from the mean electronic permittivity. The principal indices are listed lowest first, and the birefringence is their spread.", "Tensors have x along a and y in the plane of a and b, and a Born tensor is that of the atom at its site's listed position, with a row for each direction of the field.", "The structure's stability wasn't tested in HSE06.", "The values leave out spin–orbit coupling.", "The remaining notes are on the crystal's structure and ground state.", "In our tests on five chlorides and bromides, the gap in r²SCAN with a U was up to 1.5 eV too narrow.", "With spin–orbit coupling a gap in r²SCAN+U+rVV10 is usually too narrow, so it needn't be nearer the real one than the gap without.", "r²SCAN+U+rVV10 can choose the wrong magnetic order, or give one to a crystal that really has none."], "caution": "Some of these results are doubtful; see the notes after them.", "values": {"electronic_permittivity": 5.08, "refractive_index": 2.25, "principal_refractive_indices": [2.083, 2.333, 2.333], "birefringence": 0.25, "reflectance_below_the_gap": 0.148, "electronic_polarisability_Å3_per_formula_unit": 12.9, "electronic_permittivity_tensor": [[5.44, 0, 0], [0, 5.44, 0], [0, 0, 4.34]], "born_charges_e": [{"site": "Co", "mean": 2.06, "tensor": [[2.44, 0, 0], [0, 2.44, 0], [0, 0, 1.3]]}, {"site": "I", "mean": -1.03, "tensor": [[-1.22, 0, 0], [0, -1.22, 0], [0, 0, -0.65]]}]}, "structure": {"cell": {"a": 4.039, "c": 6.642}, "sites": [["Co", "1a", 0, 0, 0], ["I", "2d", "1/3", "2/3", 0.2357]], "relaxed_in": "r²SCAN+U+rVV10 (U = 2.3 eV on Co)", "starting_structure": "a calculated one from the Materials Project"}, "ground_state": {"method": "r²SCAN+U+rVV10", "program": "dft", "energy_above_hull_meV_per_atom": 0, "magnetic_order": "antiferromagnetic"}, "notes_on_the_results": {"notes": ["Those differ slightly, which adds to the error of any difference between the runs, and can by itself fail a check.", "The field's first k-mesh was too coarse, so HSE06's response is from a finer one."]}, "run_times": {"this_property": ["HSE06 single point (6 atoms, 36 k-points, spin-polarised): 64 s on 16 vCPUs (AMD EPYC).", "HSE06 DFPT permittivity and Born charges with their ground state (6 atoms, 36 k-points, spin-polarised): 6.2 min on 32 vCPUs (Intel Xeon).", "PBEsol+U single point, 5 runs (6 atoms, spin-polarised): from 4 s (36 k-points, light settings) to 8 s (72 k-points) on 4 vCPUs (AMD EPYC), summing to 29 s.", "PBEsol+U search for the lowest filling of the orbitals, 2 runs (6 atoms, 36 k-points, spin-polarised, light settings): 3 to 13 s each on 4 vCPUs (AMD EPYC).", "PBEsol+U single point with band energies, 3 runs (6 atoms, 225 k-points, spin-polarised): from 8 s (bands at 21 k-points) to 13 s (bands at 59 k-points) on 4 vCPUs (AMD EPYC), summing to 32 s.", "PBEsol+U DFPT permittivity and Born charges with their ground state (6 atoms, 36 k-points, spin-polarised): 46 s on 4 vCPUs (AMD EPYC).", "PBEsol+U DFPT permittivity and Born charges with their ground state (6 atoms, 144 k-points, further k-points of its own for the field's response, spin-polarised): 34 s on 16 vCPUs (AMD EPYC).", "HSE06 DFPT permittivity and Born charges with their ground state (6 atoms, 144 k-points, further k-points of its own for the field's response, spin-polarised): 4.6 min on 32 vCPUs (AMD EPYC).", "Together these used 6.4 vCPU-hours."]}}